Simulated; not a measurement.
{"formula": "Cs2RbBiF6", "space_group": "Fm-3m", "property": "surface energy and band edges", "of": {"face": "(1 0 0)", "terminations": ["RbBiF4, with F at 2.25 Å beneath it as cut", "F, with 2 Cs at 0.20 Å beneath it as cut"]}, "method": {"name": "r²SCAN on a slab, with HSE06 for the band edges that are marked so", "program": "dft", "known_error": "In our tests on ten faces, ionisation energies were on average 0.4 eV off in HSE06 and 0.8 in r²SCAN, and up to 1.1 and 1.7 too low (MgO), and seven faces' affinities 0.3 and 0.4 eV off on average, and up to 0.9 and 1.2; the surface energy is untested."}, "notes": ["The cut breaks 16.6 Cs–F (3.47 Å), 2.1 Bi–F (2.25 Å) and 2.1 Rb–F (2.65 Å) bonds per nm², for the two new faces together.", "The slab's two sides differ, so its energy and stress are their means, and any pair of numbers is in the order of the terminations.", "The slab is bare and stoichiometric. A learned potential (PET-OMat) chose its cut and starting positions, from which r²SCAN relaxed it, with its middle held. A reconstruction may have been missed.", "The remaining notes are on the crystal's structure and ground state.", "A real form can lie above another if it is made at high pressure or temperature. DFT can also misrank two forms, as r²SCAN puts rutile above anatase, and hcp Co above bcc.", "Without spin–orbit coupling, the gap in r²SCAN of a compound of Pb, Bi or Po can be far wider than the real one, as it is in PbTe and Bi₂Te₃.", "With spin–orbit coupling a gap in r²SCAN is usually too narrow, so it needn't be nearer the real one than the gap without."], "caution": "Some of these results are doubtful; see the notes after them.", "structure": {"cell": {"a": 9.813}, "sites": [["Cs", "8c", 0.25, 0.25, 0.25], ["Rb", "4a", 0, 0, 0], ["Bi", "4b", 0.5, 0.5, 0.5], ["F", "24e", 0.2703, 0, 0]], "relaxed_in": "r²SCAN", "starting_structure": "a measured one from the Crystallography Open Database", "slab": {"atoms": 50, "thickness_A": 24.5, "surface_cell": {"a": 6.94, "b": 6.94, "gamma": 90.0}}}, "values": {"mean_surface_energy_J_per_m2": null, "ionisation_energy_eV": [4.39, 5.64], "electron_affinity_eV": [-0.86, 0.39], "ionisation_energy_hse06_eV": [5.0, 6.33], "electron_affinity_hse06_eV": [-1.1, 0.23], "mean_tensile_surface_stress_averaged_over_directions_N_per_m": 0.5, "outer_atoms_move_out_from_slab_middle_A": [{"Rb": -0.05, "Bi": -0.13, "F": -0.52}, {"F": -0.02}]}, "ground_state": {"method": "r²SCAN", "program": "dft", "energy_above_hull_meV_per_atom": 19, "magnetic_order": "none"}, "notes_on_the_results": {"notes": ["Relaxed in a learned potential, the crystal would itself distort in this face's cell. That may have lowered the surface energy by up to 0.10 J/m², so it isn't given as a value. The slab's free planes may have distorted too, so its other values are less sure.", "The slab's lowest empty level lies 1.2 eV below the crystal's conduction band. It isn't counted as a state of the face, since it is bound by under 0.7 eV, if at all, and so probably spreads into the vacuum.", "The values leave out spin–orbit coupling, which takes the crystal's gap from 5.25 to 4.47 eV, and can move both band edges.", "Another cut of this face, which the learned potential puts about as low or lower, wasn't calculated to the end or failed a check.", "The remaining notes are on the crystal's structure and ground state.", "The crystal lies 19 meV per atom above another structure of this formula, one from Alexandria in space group P2_1/c."]}, "run_times": {"this_property": ["The learned potential PET-OMat, first guess at the structure, which DFT may not use (10 atoms): 9 s on 4 vCPUs (AMD EPYC).", "The learned potential PET-OMat, screening and relaxations of candidate slabs, 3 runs (at most 128 atoms): from 50 s (1 face) to 11 min (7 faces) on 16 vCPUs, summing to 17 min.", "r²SCAN single point, 11 runs: from 8 s (10 atoms, 45 k-points) to 55 s (50 atoms, 9 k-points, cell with vacuum) on 4 vCPUs (Intel Xeon), summing to 5.6 min.", "r²SCAN single point, 3 runs (cell with vacuum): from 12 s (50 atoms, 9 k-points) to 32 s (60 atoms, 6 k-points) on 16 vCPUs (Intel Xeon), summing to 69 s.", "r²SCAN relaxation in a fixed cell, 7 runs (cell with vacuum): from 18 s (30 atoms, 9 k-points, 4 steps) to 70 s (60 atoms, 6 k-points, 6 steps) on 16 vCPUs (Intel Xeon), summing to 4.0 min.", "r²SCAN single point with band energies, 3 runs (50 atoms, 9 k-points, cell with vacuum): from 30 s (bands at 16 k-points) to 64 s (bands at 14 k-points) on 16 vCPUs (Intel Xeon), summing to 2.2 min.", "r²SCAN single point with band energies (10 atoms, 3×3×3 k-mesh, bands at 1 k-point): 5 s on 4 vCPUs (Intel Xeon).", "HSE06 single point with band energies (10 atoms, 3×3×3 k-mesh, bands at 2 k-points): 10 s on 16 vCPUs (Intel Xeon).", "HSE06 single point, 3 runs (30 atoms, 4 k-points, cell with vacuum): 17 to 62 s each on 16 vCPUs, summing to 98 s.", "Together these used 7.3 vCPU-hours.", "These runs were for 4 cuts of its faces together."]}}